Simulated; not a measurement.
{"formula": "PuAl3", "space_group": "Pm-3m", "property": "plasma frequency and Fermi velocity", "method": {"name": "r²SCAN", "program": "The DFT code and BoltzTraP2 26.3.1", "known_error": "In our tests on 28 metals, its plasma frequencies missed the measured ones by 13% in the median and were mostly too high, most of all in the magnets Fe and FeSn, at 1.7 and 2.6 times the measured."}, "notes": ["BoltzTraP2 interpolated the bands from 2156 irreducible k-points. The sums over the Fermi surface are at 300 K, without spin–orbit coupling, averaged over magnetic domains. The plasma frequency is Drude's, unscreened. All electrons are taken to have one mean free path λ, which isn't calculated. Correlations that make electrons heavier are left out.", "In reality an actinide's 5f bands are much changed by spin–orbit coupling and by correlation, which are left out, so these figures are only a rough guide wherever those bands reach the Fermi level.", "These are the figures of the magnetic order that is given, and can change much with that order.", "The remaining notes are on the crystal's structure and ground state.", "A real form can lie above another if it is made at high pressure or temperature. DFT can also misrank two forms, as r²SCAN puts rutile above anatase, and hcp Co above bcc.", "A partly filled 5f shell has several states in r²SCAN, and a calculation can end in one that is up to 0.1 eV per atom above the lowest, with another gap and another ranking of the magnetic orders. In our tests, r²SCAN's volumes for metals with moments on plutonium ran from 6% too small to 10% too large.", "The ground state's moments on plutonium are the spins alone, without the orbital moments that spin–orbit coupling brings. The real moments on plutonium, and their order, may be quite different, and in many such metals they vanish.", "DFT can miss strong correlation in the 5f bands of plutonium, so the real states at the Fermi level may be quite different.", "r²SCAN can give a metal moments that are too large, or that the real one lacks, and can choose the wrong order."], "caution": "The crystal's structure or ground state is in some doubt; see the notes after the results.", "values": {"plasma_frequency_eV": 1.95, "rms_fermi_velocity_1e5_m_per_s": 1.88, "resistivity_times_mean_free_path_1e-16_ohm_m2": 29.3}, "structure": {"cell": {"a": 4.257}, "sites": [["Pu", "1a", 0, 0, 0], ["Al", "3c", 0, 0.5, 0.5]], "relaxed_in": "r²SCAN", "starting_structure": "a calculated one from the Materials Project"}, "ground_state": {"method": "r²SCAN", "program": "dft", "energy_above_hull_meV_per_atom": 19, "magnetic_order": "antiferromagnetic"}, "notes_on_the_results": {"notes": ["On their own k-mesh, these sums have 0.79 states per eV and atom at the Fermi level.", "The remaining notes are on the crystal's structure and ground state.", "The crystal lies 19 meV per atom above another structure of this formula, one from the Materials Project in space group R-3m.", "In its magnetic order, a distortion strains the crystal by up to 1.1%, which is averaged out in the structure that is given.", "Spin–orbit coupling takes the ground state's density of states at the Fermi level from 0.80 to 0.97 per eV per atom. So large a change may come from a sharp peak, and is then unreliable."]}, "run_times": {"this_property": ["r²SCAN single point with band energies, 11 runs (8 atoms, 588 k-points, spin-polarised): from 20 s (bands at 320 k-points) to 60 s (bands at 719 k-points) on 16 vCPUs, summing to 6.5 min.", "BoltzTraP2, band interpolation and Boltzmann transport, 5 runs (8 atoms, 16 bands): from 4 s (60 irreducible k-points) to 43 s (2,156 irreducible k-points) on 4 vCPUs (AMD EPYC), summing to 68 s.", "Together these used 1.8 vCPU-hours."]}}